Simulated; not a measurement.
{"formula": "LiYF4", "space_group": "I4_1/a", "property": "Bader charges", "method": {"name": "r²SCAN, with Bader's analysis of the density", "program": "our DFT code", "known_error": "In our tests on over 100 crystals, our DFT code's and VASP's mean charges of an element differed by 0.01 e in the median, and by about 0.3 e at most, in perchlorates, where our DFT code's match a calculation with all the electrons."}, "notes": ["A Bader charge is not an oxidation state: in a salt it's usually smaller, and in an alloy it also counts how the atoms share the space.", "Our own script averages the atoms' charges, and gives any maximum of the density on a bond between two like atoms of a non-metal or metalloid to those atoms.", "The remaining notes are on the crystal's structure and ground state.", "The gap of a halide in r²SCAN is typically 25 to 35% too narrow, by our tests."], "caution": "The crystal's structure or ground state is in some doubt; see the notes after the results.", "values": {"mean_charges_e": {"Li": 0.92, "Y": 2.41, "F": -0.83}, "mean_basin_volumes_Å3": {"Li": 3.1, "Y": 11.6, "F": 14.2}}, "structure": {"origin_choice": 2, "cell": {"a": 5.158, "c": 10.73}, "sites": [["Li", "4a", 0, 0.25, 0.125], ["Y", "4b", 0, 0.25, 0.625], ["F", "16f", 0.1638, 0.0305, 0.794]], "relaxed_in": "r²SCAN", "starting_structure": "a measured one from the Crystallography Open Database"}, "ground_state": {"method": "r²SCAN", "program": "our DFT code", "energy_above_hull_meV_per_atom": 0, "magnetic_order": "none"}, "notes_on_the_results": {"notes": ["The remaining notes are on the crystal's structure and ground state.", "Learned potentials relaxed some other structures of this formula and put them higher, and DFT didn't calculate them, so one may still be lower."]}, "run_times": {"this_property": ["Our DFT code, r²SCAN single point with Bader charges (12 atoms, 245 k-points): 6 s on 4 vCPUs (AMD EPYC)."]}}